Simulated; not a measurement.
{"material": "Ti₃SiC₂ on 4H-SiC(0001)", "family": "contacts to silicon carbide", "design": {"semiconductor": "4H-SiC", "face": "(0001)", "contact": "Ti3SiC2"}, "name": "Ti₃SiC₂ on 4H-SiC(0001)", "semiconductor": "4H-SiC", "semiconductor_face": "(0001)", "contact": "Ti3SiC2", "contact_structure": "MAX phase", "contact_space_group": "P6_3/mmc", "spin": "none, so any magnetic order is left out", "terminating_element": null, "segregated_element": null, "method": "Periodic cells of alternating semiconductor and contact, each with two interfaces and its own orientation of the contact, which takes the strain. The learned potential PET-MAD chose each cell's endings and arrangement. Our DFT code then relaxed all but the semiconductor's middle in r²SCAN (PAW, 480 eV). A barrier joins r²SCAN's Fermi level to the bulk's HSE06 band edges through the electrostatic potential in that middle, with spin–orbit coupling in the valence edge. It is the named face's, and the interface energy is the mean of that face's and the opposite one's. The interface energy is against the bulk semiconductor and the strained contact, whose strain energy is the learned potential's, at the chemical potentials given, which are in the middle of any range that is left free, and against the pure element for any added atoms. That with no reservoir has each cell at the potentials that favour it least, of those that the two crystals allow. A relaxation has settled once its forces are under 0.12 eV/Å and the next step promises under 0.03 eV, or once they are under 0.35 eV/Å and two steps have gained under 0.03 eV.", "check_against_measurements": {"summary": "This method failed its comparison with measurements on such contacts. Against 8 published barriers of cleanly laid or reacted contacts on bare 6H-SiC, it was 0.39 eV off (root mean square), and 0.18 eV too high on average. Seven more, on oxygen-covered 3C-SiC, were 0.71 eV too low. Over all 15, the difference between two contacts was 0.51 eV off, which is worse than the 0.41 eV of predicting none, and had the right sign in only 12 of 23 pairs that differ by 0.2 eV or more. Most compounds, and interface energies, are unchecked. The calculated gaps are 0.11 to 0.14 eV under the measured ones in Hara's thesis (Kyoto University). So these values are this method's, and aren't known to be a real contact's.", "properties": {}}, "notes": ["with one cell, the barrier is that of the arrangement found, and another search could give a different one", "on this polar face the barrier is rough, as the potential's slope in the semiconductor's middle is followed in a straight line to the face", "every interface is clean and at 0 K; the search lets the outer 3 to 4 Å of each crystal mix, which for a reactive metal can take up most or all of the contact, as that may be only 11 Å thick", "the search is short and can miss the lowest arrangement, and the barriers have no image lowering or band bending", "the k-mesh is shifted to leave out the zone's centre, so states at a band's very edge aren't sampled; a negative barrier means that the Fermi level lies in the band, and its size is rough", "VASP supplied the band edges' small steps from the k-mesh to the true extrema, and the spin–orbit shift", "the search could add or remove outer atoms, so the element that meets the contact needn't be the one that usually ends this face"], "electron_barrier_eV": 1.05, "hole_barrier_eV": 2.08, "hse06_band_gap_eV": 3.14, "interface_energy_J_per_m2": 0.82, "interface_energy_with_no_reservoir_J_per_m2": 1.17, "values_are": "means over the cells", "cells_without_a_result": 0, "barrier_standard_error_eV": 0.27, "barrier_standard_error_is": "from the 0.27 eV by which such a contact's cells usually scatter", "chemical_potentials_against_the_elements_eV": {"Si": -0.36, "C": -0.36, "Ti": -1.59}, "cells": [{"contact_face": "(0001)", "contact_strains_percent": [0.3, 0.3], "area_angstrom2": 24.6, "formula": "C45Si33Ti27", "electron_barrier_eV": 1.05, "hole_barrier_eV": 2.08, "interface_energy_J_per_m2": 0.82, "rough_electron_barrier_at_the_opposite_face_eV": 0.91, "k_mesh": [6, 6, 1], "largest_force_eV_per_angstrom": 0.087, "relaxation_settled": true, "thickest_mixed_layer_angstrom": 0.0, "contact_atoms": 51, "contact_atoms_over_3.6_angstrom_from_the_semiconductors": 42, "structure_from_the_learned_potential": {"lattice_angstrom": [[0.0, 5.327, 0.0], [-4.614, -2.664, 0.0], [-1.537, -2.664, 47.012]], "species": ["Ti", "Ti", "Ti", "C", "C", "C", "Ti", "Ti", "Ti", "C", "C", "C", "Si", "Si", "Si", "C", "C", "C", "Si", "Si", "Si", "C", "C", "C", "Si", "Si", "Si", "C", "C", "C", "Si", "Si", "Si", "C", "C", "C", "Si", "Si", "Si", "C", "C", "C", "Si", "Si", "Si", "C", "C", "C", "Si", "Si", "Si", "C", "C", "C", "Si", "Si", "Si", "C", "C", "C", "Si", "Si", "Si", "Ti", "Ti", "Ti", "C", "C", "C", "Ti", "Ti", "Ti", "C", "C", "C", "Ti", "Ti", "Ti", "Si", "Si", "Si", "Ti", "Ti", "Ti", "C", "C", "C", "Ti", "Ti", "Ti", "C", "C", "C", "Ti", "Ti", "Ti", "Si", "Si", "Si", "Ti", "Ti", "Ti", "C", "C", "C"], "cartesian_positions_angstrom": [[-4.615, -0.891, -14.507], [-3.077, 1.773, -14.507], [-1.54, 4.436, -14.507], [-4.614, 2.659, -13.268], [-3.076, -0.005, -13.268], [-1.538, 2.659, -13.268], [-4.614, 0.885, -12.09], [-1.538, 0.885, -12.09], [-3.076, 3.549, -12.09], [-1.539, 2.662, -10.398], [-4.614, 2.662, -10.398], [-3.077, -0.002, -10.398], [-3.076, 1.774, -9.757], [-4.614, -0.89, -9.758], [-1.538, 4.438, -9.757], [-4.614, -0.89, -7.873], [-3.077, 1.774, -7.873], [-1.539, 4.437, -7.872], [-3.076, 3.549, -7.239], [-4.614, 0.885, -7.239], [-1.538, 0.886, -7.239], [-1.538, 0.887, -5.35], [-3.076, -1.777, -5.35], [-4.614, 0.887, -5.35], [-4.614, -0.889, -4.722], [-1.538, 4.438, -4.722], [-3.076, 1.775, -4.722], [-4.614, -0.888, -2.836], [-1.538, 4.44, -2.836], [-3.076, 1.776, -2.836], [-3.076, 0.0, -2.205], [0.0, 0.0, -2.205], [-1.538, 2.664, -2.205], [-3.076, 0.0, -0.312], [0.0, 0.0, -0.312], [-1.538, 2.664, -0.312], [-4.614, -0.888, 0.312], [-1.538, 4.44, 0.312], [-3.076, 1.776, 0.312], [-4.614, -0.888, 2.199], [-1.538, 4.44, 2.199], [-3.076, 1.776, 2.199], [-1.538, 0.888, 2.83], [-3.076, -1.776, 2.83], [-4.614, 0.888, 2.83], [-1.537, 0.889, 4.733], [-3.075, -1.774, 4.732], [-4.614, 0.89, 4.733], [-4.613, -0.887, 5.344], [-1.538, 4.441, 5.346], [-3.075, 1.777, 5.344], [-1.537, 4.442, 7.248], [-3.075, 1.778, 7.248], [-4.613, -0.886, 7.248], [-4.613, 2.666, 7.864], [-3.075, 0.002, 7.863], [-1.537, 2.666, 7.863], [-3.078, 0.001, 9.776], [-4.616, 2.665, 9.776], [-1.54, 2.665, 9.776], [-1.54, 4.44, 10.377], [-3.077, 1.776, 10.377], [-4.616, -0.888, 10.377], [-3.075, 0.002, 12.372], [-1.537, 2.666, 12.372], [-4.613, 2.666, 12.372], [-4.612, 0.887, 13.514], [-1.536, 0.887, 13.514], [-3.074, 3.551, 13.514], [-3.074, 1.777, 14.777], [-4.612, -0.887, 14.777], [-1.536, 4.441, 14.777], [-1.535, 2.662, 16.085], [-3.073, -0.002, 16.085], [-4.611, 2.662, 16.085], [-4.611, 0.888, 17.183], [-1.535, 0.888, 17.183], [-3.073, 3.552, 17.183], [-1.538, 4.438, 19.213], [-3.076, 1.774, 19.213], [-4.614, -0.89, 19.213], [-4.615, 0.887, 21.239], [-1.539, 0.887, 21.239], [-3.077, 3.55, 21.239], [-1.539, 2.66, 22.345], [-3.077, -0.003, 22.345], [-4.615, 2.66, 22.345], [-1.54, 4.437, 23.633], [-3.078, 1.773, 23.633], [-4.616, -0.891, 23.633], [-4.616, 0.884, 24.924], [-1.54, 0.884, 24.924], [-3.078, 3.548, 24.924], [-1.54, 2.661, 26.028], [-3.078, -0.003, 26.028], [-4.616, 2.661, 26.028], [-1.541, 4.433, 28.059], [-3.079, 1.77, 28.059], [-4.617, -0.894, 28.059], [-1.538, 2.661, 30.09], [-3.076, -0.003, 30.09], [-4.614, 2.661, 30.09], [-4.613, 0.882, 31.181], [-1.538, 0.882, 31.181], [-3.076, 3.546, 31.181]]}, "structure_relaxed_in_r2scan": {"lattice_angstrom": [[0.0, 5.327, 0.0], [-4.614, -2.664, 0.0], [-1.537, -2.667, 46.977]], "species": ["Ti", "Ti", "Ti", "C", "C", "C", "Ti", "Ti", "Ti", "C", "C", "C", "Si", "Si", "Si", "C", "C", "C", "Si", "Si", "Si", "C", "C", "C", "Si", "Si", "Si", "C", "C", "C", "Si", "Si", "Si", "C", "C", "C", "Si", "Si", "Si", "C", "C", "C", "Si", "Si", "Si", "C", "C", "C", "Si", "Si", "Si", "C", "C", "C", "Si", "Si", "Si", "C", "C", "C", "Si", "Si", "Si", "Ti", "Ti", "Ti", "C", "C", "C", "Ti", "Ti", "Ti", "C", "C", "C", "Ti", "Ti", "Ti", "Si", "Si", "Si", "Ti", "Ti", "Ti", "C", "C", "C", "Ti", "Ti", "Ti", "C", "C", "C", "Ti", "Ti", "Ti", "Si", "Si", "Si", "Ti", "Ti", "Ti", "C", "C", "C"], "cartesian_positions_angstrom": [[-4.616, -0.887, -14.492], [-3.078, 1.777, -14.492], [-1.54, 4.44, -14.492], [-4.616, 2.665, -13.26], [-3.078, 0.001, -13.26], [-1.54, 2.665, -13.26], [-4.617, 0.89, -12.116], [-1.541, 0.89, -12.116], [-3.079, 3.553, -12.116], [-1.538, 2.664, -10.401], [-4.614, 2.664, -10.401], [-3.076, 0.0, -10.401], [-3.077, 1.776, -9.765], [-4.614, -0.888, -9.765], [-1.539, 4.44, -9.764], [-4.614, -0.888, -7.875], [-3.076, 1.776, -7.875], [-1.538, 4.439, -7.874], [-3.076, 3.552, -7.243], [-4.614, 0.888, -7.243], [-1.538, 0.888, -7.243], [-1.538, 0.888, -5.35], [-3.076, -1.776, -5.35], [-4.614, 0.888, -5.35], [-4.613, -0.888, -4.723], [-1.538, 4.44, -4.723], [-3.076, 1.776, -4.723], [-4.614, -0.888, -2.836], [-1.538, 4.44, -2.836], [-3.076, 1.776, -2.836], [-3.076, 0.0, -2.205], [0.0, 0.0, -2.205], [-1.538, 2.664, -2.205], [-3.076, 0.0, -0.312], [0.0, 0.0, -0.312], [-1.538, 2.664, -0.312], [-4.614, -0.888, 0.312], [-1.538, 4.44, 0.312], [-3.076, 1.776, 0.312], [-4.614, -0.888, 2.199], [-1.538, 4.44, 2.199], [-3.076, 1.776, 2.199], [-1.538, 0.888, 2.83], [-3.076, -1.776, 2.83], [-4.614, 0.888, 2.83], [-1.537, 0.889, 4.723], [-3.076, -1.774, 4.723], [-4.613, 0.889, 4.723], [-4.613, -0.887, 5.345], [-1.537, 4.44, 5.345], [-3.075, 1.777, 5.345], [-1.538, 4.44, 7.234], [-3.076, 1.776, 7.234], [-4.614, -0.888, 7.234], [-4.613, 2.664, 7.861], [-3.076, 0.001, 7.861], [-1.538, 2.664, 7.861], [-3.076, -0.001, 9.751], [-4.614, 2.663, 9.751], [-1.538, 2.663, 9.751], [-1.538, 4.439, 10.392], [-3.076, 1.775, 10.392], [-4.614, -0.889, 10.392], [-3.076, -0.001, 12.439], [-1.538, 2.663, 12.439], [-4.614, 2.663, 12.439], [-4.613, 0.887, 13.565], [-1.538, 0.887, 13.565], [-3.075, 3.55, 13.565], [-3.076, 1.775, 14.818], [-4.614, -0.889, 14.818], [-1.538, 4.438, 14.818], [-1.539, 2.663, 16.119], [-3.077, -0.001, 16.119], [-4.614, 2.663, 16.119], [-4.615, 0.888, 17.208], [-1.54, 0.888, 17.208], [-3.077, 3.551, 17.208], [-1.54, 4.439, 19.242], [-3.078, 1.775, 19.242], [-4.616, -0.889, 19.242], [-4.615, 0.886, 21.259], [-1.54, 0.886, 21.259], [-3.078, 3.55, 21.259], [-1.539, 2.662, 22.365], [-3.077, -0.002, 22.365], [-4.615, 2.662, 22.365], [-1.539, 4.437, 23.646], [-3.077, 1.774, 23.646], [-4.615, -0.89, 23.646], [-4.614, 0.885, 24.925], [-1.538, 0.885, 24.925], [-3.076, 3.549, 24.925], [-1.537, 2.66, 26.034], [-3.075, -0.003, 26.034], [-4.613, 2.66, 26.034], [-1.537, 4.436, 28.049], [-3.075, 1.772, 28.049], [-4.613, -0.892, 28.049], [-1.54, 2.662, 30.088], [-3.077, -0.002, 30.088], [-4.615, 2.662, 30.088], [-4.615, 0.886, 31.171], [-1.539, 0.886, 31.171], [-3.077, 3.549, 31.171]]}}], "notes_on_the_results": {"notes": ["the search could add or remove atoms at the chemical potentials given, as if from a reservoir, and the interface energy includes what that gained; had the two crystals been their only source, with pure elements left over, the same cells would give 1.17 J/m², or less if those elements reacted in turn"]}, "run_times": ["structure search with the learned potential PET-MAD, 2 runs (105 to 210 atoms): 710 to 1,677 s each on 16 vCPUs (AMD EPYC).", "r²SCAN relaxation in our DFT code (105 atoms): 262 s on 16 vCPUs (Intel Xeon).", "r²SCAN single point in our DFT code (105 atoms): 479 s on 16 vCPUs (Intel Xeon)."]}